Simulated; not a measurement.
{"formula": "AgZnGa", "space_group": "C2/m", "property": "relaxed structure and formation energy", "method": {"name": "r²SCAN", "program": "dft", "known_error": "On alloys and other crystals with few anions or none in our tests, it missed measured formation enthalpies by 0.05 eV per atom and volumes by 1.5% on average. Its competing phases and elements may have used any of our builds. Put on one zero, their energies agreed within 0.13 meV per atom in nine of ten, but about one magnetic run in fifty ended in another state."}, "notes": ["A learned potential took the relaxation's first steps, and DFT finished it. No distortion of lower symmetry was looked for, except any that an order of spins or orbitals brings, so the crystal may be unstable against one.", "The hull is built from a list of measured and predicted phases of these elements, in the same method. Most of those were relaxed by a learned potential and then loosely by DFT, which in a few left the potential's cell as it was.", "In our tests the cohesive energies of 22 transition metals missed by 0.4 eV per atom on average, and a compound carries its elements' errors in proportion.", "The states at the Fermi level are averaged over about 0.1 eV.", "The formation energy is relative to fcc Ag, hcp Zn and α-Ga."], "structure": {"cell": {"a": 8.638, "b": 3.965, "c": 6.441, "beta": 110.97}, "sites": [["Ag", "4i", 0.1224, 0, 0.4067], ["Zn", "4i", 0.3893, 0, 0.2805], ["Ga", "4i", 0.3396, 0, 0.8662]], "relaxed_in": "r²SCAN", "before_relaxation": {"source": "a calculated one from the Alexandria database", "space_group": "C2/m", "cell": {"a": 9.049, "b": 3.907, "c": 6.478, "beta": 110.07}, "sites": [["Ag", "4i", 0.122, 0, 0.4064], ["Zn", "4i", 0.3907, 0, 0.2861], ["Ga", "4i", 0.3392, 0, 0.873]]}}, "values": {"formation_energy_eV_per_atom": 0.05, "energy_above_hull_meV_per_atom": 84, "cohesive_energy_eV_per_atom": 2.34, "band_gap_eV": 0.0, "states_at_fermi_level_per_eV_per_atom": 0.29, "unenhanced_sommerfeld_coefficient_mJ_per_K2_per_mol_of_atoms": 0.68, "density_g_per_cm3": 7.83, "volume_Å3_per_atom": 17.17, "magnetic_order": "none", "dimensions_of_bonding": 3, "is_polar": false, "nearest_neighbours_Å": {"Zn–Ga": 2.55, "Ag–Zn": 2.71}, "neighbours": {"Ag": "5 Zn (1 at 2.71, 2 at 2.73 and 2 at 2.85 Å), 3 Ga (2 at 2.75 and 1 at 2.88 Å) and 3 Ag (1 at 2.78 and 2 at 2.89 Å)", "Zn": "4 Ga (1 at 2.55, 2 at 2.72 and 1 at 2.82 Å), 5 Ag (1 at 2.71, 2 at 2.73 and 2 at 2.85 Å) and 1 Zn at 2.79 Å", "Ga": "4 Zn (1 at 2.55, 2 at 2.72 and 1 at 2.82 Å), 1 Ga at 2.69 Å and 3 Ag (2 at 2.75 and 1 at 2.88 Å)"}, "lowest_mixture_of_other_formulas": [{"formula": "Ag6Zn7", "space_group": "R-3m", "share_of_atoms": 0.591, "formation_energy_eV_per_atom": -0.052, "structure_is_from": "Alexandria"}, {"formula": "Ga", "share_of_atoms": 0.318}, {"formula": "Ag4ZnGa", "space_group": "Pnma", "share_of_atoms": 0.091, "formation_energy_eV_per_atom": -0.036, "structure_is_from": "Alexandria"}], "energy_above_that_mixture_meV_per_atom": 84}, "notes_on_the_results": {"notes": ["Another structure of this formula, one from Alexandria in space group P3m1, lies 14 meV per atom below the crystal. That structure has a formation energy of 0.036 eV per atom and 16.3 Å³ per atom, and is listed with 3 atoms in its primitive cell. On its own mesh of k-points, that structure's gap is zero in r²SCAN.", "No lower state came from starting with parallel spins."]}, "run_times": {"relaxation_and_ground_state": ["The learned potential PET-MAD, first guess at the structure, which DFT may not use (6 atoms): 10 s on 4 vCPUs (AMD EPYC).", "r²SCAN single point, 5 runs (6 atoms): from 15 s (384 k-points, light settings) to 41 s (972 k-points) on 4 vCPUs (Intel Xeon), summing to 2.1 min.", "r²SCAN relaxation, 2 runs (6 atoms, 7 steps): 16 s (400 k-points) and 34 s (972 k-points) on 16 vCPUs (Intel Xeon).", "r²SCAN single point with band energies (6 atoms, 480 k-points, bands at 614 k-points): 31 s on 16 vCPUs (Intel Xeon).", "Together these used 31 vCPU-minutes."]}}